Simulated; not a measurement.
{"formula": "Sc2BiSe", "space_group": "R-3m", "property": "surface energy and work function", "of": {"face": "(0 0 0 1)", "termination": "half a plane of Se, with Sc at 1.52 Å beneath it as cut"}, "method": {"name": "r²SCAN on a slab", "program": "dft", "known_error": "In our r²SCAN tests, work functions were 0.2 eV too low on average and up to 0.7 (37 faces of 16 crystals), and five elements' mean surface energies within 21% of measurement; compounds' are untested."}, "notes": ["The surface stress is rough: in our test on one face of a metal, it went from 0.8 to 1.9 N/m with the mesh and the thickness.", "The cut leaves half of one plane on each side, and a face that ends in a whole plane can have very different values.", "The cut breaks 21.4 Sc–Se (2.78 Å) bonds per nm², for the two new faces together.", "The slab is bare and stoichiometric. A learned potential (PET-OMat) chose its cut and starting positions, from which r²SCAN relaxed it. A reconstruction may have been missed, and no other thickness was tried.", "The values leave out spin–orbit coupling."], "structure": {"cell": {"a": 4.028, "c": 20.115}, "sites": [["Sc", "6c", 0, 0, 0.242], ["Bi", "3a", 0, 0, 0], ["Se", "3b", 0, 0, 0.5]], "relaxed_in": "r²SCAN", "starting_structure": "a calculated one from the Alexandria database", "slab": {"atoms": 16, "thickness_A": 13.4, "surface_cell": {"a": 4.03, "b": 6.98, "gamma": 90.0}}}, "values": {"surface_energy_J_per_m2": 1.05, "work_function_eV": 4.19, "tensile_surface_stress_averaged_over_directions_N_per_m": -0.4, "outer_atoms_move_out_from_slab_middle_A": {"Se": -0.1}}, "ground_state": {"method": "r²SCAN", "program": "dft", "energy_above_hull_meV_per_atom": 53, "magnetic_order": "none"}, "run_times": {"this_property": ["The learned potential PET-OMat, first guess at the structure, which DFT may not use (4 atoms): 13 s on 4 vCPUs (Intel Xeon).", "The learned potential PET-OMat, screening and relaxations of candidate slabs, 3 runs (at most 112 atoms): from 19 s (1 face) to 96 s (13 faces) on 16 vCPUs, summing to 2.5 min.", "r²SCAN relaxation in a fixed cell (20 atoms, 45 k-points, cell with vacuum, 5 steps): 1.8 min on 4 vCPUs (Intel Xeon Platinum 8259CL).", "r²SCAN single point, 2 runs: 70 s (4 atoms, 2,254 k-points) and 2.2 min (20 atoms, 98 k-points, cell with vacuum) on 4 vCPUs (Intel Xeon).", "r²SCAN relaxation in a fixed cell, 2 runs (cell with vacuum): 27 s (16 atoms, 54 k-points, 5 steps) and 1.8 min (40 atoms, 30 k-points, 6 steps) on 16 vCPUs (AMD EPYC).", "r²SCAN single point, 4 runs: from 23 s (8 atoms, 1,064 k-points) to 73 s (40 atoms, 56 k-points, cell with vacuum) on 16 vCPUs (AMD EPYC), summing to 2.5 min.", "Together these used 2.3 vCPU-hours.", "These runs were for 3 cuts of its faces together."]}}